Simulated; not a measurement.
{"formula": "HgSb2Se4", "space_group": "C2/m", "property": "relaxed structure and formation energy", "method": {"name": "r²SCAN+rVV10", "program": "dft", "known_error": "On layered crystals in our tests, it missed measured formation enthalpies by 0.08 eV per atom and volumes by 1.9% on average. Its competing phases and elements may have used any of our builds. Put on one zero, their energies agreed within 0.13 meV per atom in nine of ten, but about one magnetic run in fifty ended in another state."}, "notes": ["A learned potential took the relaxation's first steps, and DFT finished it. No distortion of lower symmetry was looked for, except any that an order of spins or orbitals brings, so the crystal may be unstable against one.", "The values with spin–orbit coupling rest on a further run, with no atom moved. All the others leave it out.", "The hull is built from a list of measured and predicted phases of these elements, in the same method. Most of those were relaxed by a learned potential and then loosely by DFT, which in a few left the potential's cell as it was.", "A label such as Hg1 counts that element's sites, in the structure's order.", "Our list of phases has no other structure of this formula, so none was compared.", "Without spin–orbit coupling, a narrow gap in r²SCAN+rVV10 of a compound of Sb, Te, Hg or Tl can be too wide as well as too narrow."], "structure": {"cell": {"a": 14.881, "b": 4.094, "c": 14.392, "beta": 117.12}, "sites": [["Hg", "2a", 0, 0, 0], ["Hg", "2c", 0, 0, 0.5], ["Sb", "4i", 0.2321, 0, 0.3724], ["Sb", "4i", 0.3471, 0, 0.13], ["Se", "4i", 0.0043, 0, 0.8287], ["Se", "4i", 0.1548, 0, 0.6701], ["Se", "4i", 0.31, 0, 0.9342], ["Se", "4i", 0.3697, 0, 0.5685]], "relaxed_in": "r²SCAN+rVV10", "before_relaxation": {"source": "a guess, made by putting other elements into another crystal's structure, and relaxing or resizing it with learned potentials", "space_group": "C2/m", "cell": {"a": 15.204, "b": 4.137, "c": 14.778, "beta": 117.92}, "sites": [["Hg", "2a", 0, 0, 0], ["Hg", "2c", 0, 0, 0.5], ["Sb", "4i", 0.2348, 0, 0.3774], ["Sb", "4i", 0.3482, 0, 0.1255], ["Se", "4i", 0.006, 0, 0.8336], ["Se", "4i", 0.1568, 0, 0.666], ["Se", "4i", 0.3067, 0, 0.9338], ["Se", "4i", 0.3692, 0, 0.5693]]}}, "values": {"formation_energy_eV_per_atom": -0.278, "energy_above_hull_meV_per_atom": 1, "cohesive_energy_eV_per_atom": 2.73, "band_gap_eV": 0.82, "gap_is_direct": true, "least_direct_gap_eV": 0.82, "density_g_per_cm3": 6.47, "volume_Å3_per_atom": 27.87, "magnetic_order": "none", "formation_energy_with_spin_orbit_eV_per_atom": -0.273, "band_gap_with_spin_orbit_eV": 0.77, "least_direct_gap_with_spin_orbit_eV": 0.77, "dimensions_of_bonding": 2, "is_polar": false, "nearest_neighbours_Å": {"Hg–Se": 2.48, "Sb–Se": 2.61}, "neighbours": {"Hg1 and Hg2": "6 Se (2 at 2.48 to 2.50 and 4 at 3.26 to 3.27 Å, the nearest two 180° apart)", "Sb1": "6 Se (1 at 2.62, 4 at 2.89 and 1 at 3.39 Å)", "Sb2": "5 Se (1 at 2.61, 2 at 2.87 and 2 at 2.92 Å) [SbSe₅ square pyramid]", "Se1": "1 Hg at 2.50 Å and 3 Sb (2 at 2.87 and 1 at 3.39 Å)", "Se2": "1 Hg at 2.48 Å and 2 Sb at 2.89 Å", "Se3 and Se4": "3 Sb at 2.61 to 2.92 Å and 2 Hg at 3.26 to 3.27 Å"}, "lowest_mixture_of_other_formulas": [{"formula": "Sb2Se3", "space_group": "Pnma", "share_of_atoms": 0.714, "formation_energy_eV_per_atom": -0.289, "structure_is_from": "the Materials Project"}, {"formula": "HgSe", "space_group": "P3_221", "share_of_atoms": 0.286, "formation_energy_eV_per_atom": -0.254, "structure_is_from": "the Materials Project"}], "energy_above_that_mixture_meV_per_atom": 1}, "notes_on_the_results": {"notes": ["Through its 6 Se, Hg1 shares edges with 2 Hg and 6 Sb, and corners with 6 Sb. Through its 6 Se, Hg2 shares edges with 2 Hg and 6 Sb, and corners with 4 Sb. Through its 6 Se, Sb1 shares edges with 3 Hg and 4 Sb, and corners with 3 Hg and 2 Sb (Sb–Se–Sb 125°). Through its 5 Se, Sb2 shares edges with 3 Hg and 4 Sb, and corners with 2 Hg and 2 Sb (Sb–Se–Sb 125°).", "The strongest bonds, judged by their lengths, form layers, and the shortest contact between those is Sb–Se at 3.39 Å.", "The formation energy is relative to solid Hg, rhombohedral Sb and trigonal Se.", "The HgSe in the mixture lies 24 meV per atom below its usual form, which is in space group F-43m (COD 9000047).", "The relaxed crystal is itself among the listed phases, one built by analogy with a form of Bi₂HgS₄.", "No moments survive from a start with parallel spins.", "The band gap is direct, at the zone-boundary point k = (1, 0, 0). Here k is in the reciprocal axes of the conventional cell."]}, "run_times": {"relaxation_and_ground_state": ["The learned potential PET-MAD, first guess at the structure, which DFT may not use (14 atoms): 10 s on 4 vCPUs (AMD EPYC).", "r²SCAN+rVV10 single point (14 atoms, 36 k-points, spin-polarised): 5 s on 16 vCPUs (AMD EPYC).", "r²SCAN+rVV10 single point (14 atoms, 36 k-points): 26 s on 4 vCPUs (Intel Xeon).", "r²SCAN+rVV10 relaxation, 2 runs (14 atoms): 16 s (120 k-points, 2 steps) and 33 s (54 k-points, 9 steps) on 16 vCPUs (Intel Xeon).", "r²SCAN+rVV10 single point with band energies, 2 runs (14 atoms, 80 k-points): 21 s (bands at 14 k-points) and 30 s (bands at 131 k-points) on 16 vCPUs (Intel Xeon).", "r²SCAN+rVV10+SOC single point with band energies (14 atoms, 36 k-points, bands at 11 k-points): 30 s on 16 vCPUs (Intel Xeon).", "Together these used 38 vCPU-minutes."]}}